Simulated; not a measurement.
{"formula": "Ca5Pd2Sb", "space_group": "I4/mcm", "property": "plasma frequency and Fermi velocity", "method": {"name": "r²SCAN", "program": "The DFT code and BoltzTraP2 26.3.1", "known_error": "In our tests on 28 metals, its plasma frequencies missed the measured ones by 13% in the median and were mostly too high, most of all in the magnets Fe and FeSn, at 1.7 and 2.6 times the measured."}, "notes": ["BoltzTraP2 interpolated the bands from 301 irreducible k-points. The sums over the Fermi surface are at 300 K, without spin–orbit coupling. The plasma frequency is Drude's, unscreened. All electrons are taken to have one mean free path λ, which isn't calculated. Correlations that make electrons heavier are left out."], "structure": {"cell": {"a": 7.849, "c": 14.485}, "sites": [["Ca", "4c", 0, 0, 0], ["Ca", "16l", 0.1695, 0.6695, 0.137], ["Pd", "8h", 0.3765, 0.8765, 0], ["Sb", "4a", 0, 0, 0.25]], "relaxed_in": "r²SCAN", "starting_structure": "a calculated one, made by putting other elements into a structure from the Materials Project or the Crystallography Open Database and relaxing it with the learned potential PET-OMat"}, "values": {"plasma_frequency_eV": 2.29, "rms_fermi_velocity_1e5_m_per_s": 3.63, "resistivity_times_mean_free_path_1e-16_ohm_m2": 35.4, "lowest_plasma_frequency_eV": 1.84, "highest_plasma_frequency_eV": 2.48, "resistivity_times_mean_free_path_along_best_axis_1e-16_ohm_m2": 30.9, "resistivity_times_mean_free_path_along_worst_axis_1e-16_ohm_m2": 50.2}, "ground_state": {"method": "r²SCAN", "program": "dft", "energy_above_hull_meV_per_atom": 24, "magnetic_order": "none"}, "notes_on_the_results": {"notes": ["The plasma frequency is 2.48 eV in the ab plane and 1.84 along c, with a root mean square of 2.29. On their own k-mesh, these sums have 0.42 states per eV and atom at the Fermi level.", "The resistivity times λ is 30.9 × 10⁻¹⁶ Ω m² in the ab plane and 50.2 along c, with a harmonic mean of 35.4."]}, "run_times": {"this_property": ["r²SCAN single point with band energies, 7 runs (16 atoms, 5×5×5 k-mesh): from 11 s (bands at 27 k-points) to 45 s (bands at 320 k-points) on 16 vCPUs (AMD EPYC), summing to 2.9 min.", "BoltzTraP2, band interpolation and Boltzmann transport, 4 runs (16 atoms, 6 bands): from 2 s (27 irreducible k-points) to 3 s (301 irreducible k-points) on 4 vCPUs (AMD EPYC), summing to 10 s.", "Together these used 47 vCPU-minutes."]}}